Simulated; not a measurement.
{"formula": "ZrNi3Ga2", "space_group": "P6_3/mmc", "property": "relaxed structure and formation energy", "method": {"name": "r²SCAN", "program": "dft", "known_error": "On magnetic metals in our tests, it missed measured formation enthalpies by 0.08 eV per atom and volumes by 2% on average. Its competing phases and elements may have used any of our builds. Put on one zero, their energies agreed within 0.13 meV per atom in nine of ten, but about one magnetic run in fifty ended in another state."}, "notes": ["A learned potential took the relaxation's first steps, and DFT finished it. No distortion of lower symmetry was looked for, except any that an order of spins or orbitals brings, so the crystal may be unstable against one.", "The hull is built from a list of measured and predicted phases of these elements, in the same method. Most of those were relaxed by a learned potential and then loosely by DFT, which in a few left the potential's cell as it was.", "In our tests the cohesive energies of 22 transition metals missed by 0.4 eV per atom on average, and a compound carries its elements' errors in proportion.", "The states at the Fermi level are averaged over about 0.1 eV.", "A label such as Ni1 counts that element's sites, in the structure's order.", "The formation energy is relative to ω-Zr (lower in r²SCAN than its usual form), ferromagnetic fcc Ni and α-Ga.", "Our list of phases has no other structure of this formula, so none was compared."], "caution": "Some of these results are doubtful; see the notes after them.", "structure": {"cell": {"a": 4.044, "c": 11.487}, "sites": [["Zr", "2b", 0, 0, 0.25], ["Ni", "2a", 0, 0, 0], ["Ni", "4f", "1/3", "2/3", 0.1334], ["Ga", "4f", "1/3", "2/3", 0.5815]], "relaxed_in": "r²SCAN", "before_relaxation": {"source": "a calculated one from the Open Quantum Materials Database", "space_group": "P6_3/mmc", "cell": {"a": 4.094, "c": 11.544}, "sites": [["Zr", "2b", 0, 0, 0.25], ["Ni", "2a", 0, 0, 0], ["Ni", "4f", "1/3", "2/3", 0.1337], ["Ga", "4f", "1/3", "2/3", 0.584]]}}, "values": {"formation_energy_eV_per_atom": -0.537, "energy_above_hull_meV_per_atom": 1, "cohesive_energy_eV_per_atom": 4.76, "band_gap_eV": 0.0, "states_at_fermi_level_per_eV_per_atom": 0.52, "unenhanced_sommerfeld_coefficient_mJ_per_K2_per_mol_of_atoms": 1.23, "density_g_per_cm3": 8.3, "volume_Å3_per_atom": 13.56, "magnetic_order": "antiferromagnetic", "kind_of_order_is_decided_in_this_method": false, "net_moment_μB_per_formula_unit": 0.0, "dimensions_of_bonding": 3, "is_polar": false, "nearest_neighbours_Å": {"Ni–Ga": 2.41, "Zr–Ni": 2.69}, "neighbours": {"Zr": "8 Ni (6 at 2.69 and 2 at 2.87 Å) and 6 Ga at 3.03 Å", "Ni1": "6 Ga at 2.52 Å, 6 Ni at 2.79 Å and 2 Zr at 2.87 Å", "Ni2": "4 Ga (3 at 2.41 and 1 at 2.47 Å), 4 Ni (1 at 2.68 and 3 at 2.79 Å) and 3 Zr at 2.69 Å", "Ga": "7 Ni (3 at 2.41, 1 at 2.47 and 3 at 2.52 Å), 3 Ga at 2.99 Å and 3 Zr at 3.03 Å"}, "lowest_mixture_of_other_formulas": [{"formula": "Ni2ZrGa", "space_group": "P6_3/mmc", "share_of_atoms": 0.667, "formation_energy_eV_per_atom": -0.606, "structure_is_from": "OQMD"}, {"formula": "NiGa", "space_group": "P6/mmm", "share_of_atoms": 0.333, "formation_energy_eV_per_atom": -0.402, "structure_is_by_analogy": true}], "energy_above_that_mixture_meV_per_atom": 1}, "notes_on_the_results": {"notes": ["The Ni₂ZrGa in the mixture lies 66 meV per atom below a measured form, which is in space group Fm-3m (COD 1522464).", "The NiGa in the mixture lies 41 meV per atom below a measured form, which is in space group Pm-3m (COD 1523760).", "The relaxed crystal is itself among the listed phases, one from OQMD.", "The magnetic order is undecided, since the lowest states are too close to rank with confidence. Only some starts reach its moments, and DFT often gives such a metal moments that the real one lacks, so this one's may not be real."]}, "run_times": {"relaxation_and_ground_state": ["The learned potential PET-OMat, first guess at the structure, which DFT may not use (12 atoms): 7 s on 4 vCPUs (Intel Xeon).", "r²SCAN single point, 10 runs (12 atoms): from 7 s (243 k-points, light settings) to 23 s (243 k-points, spin-polarised, light settings) on 4 vCPUs (AMD EPYC), summing to 2.5 min.", "r²SCAN single point, 5 runs (spin-polarised): from 16 s (12 atoms, 720 k-points) to 53 s (24 atoms, 200 k-points, light settings) on 16 vCPUs (AMD EPYC), summing to 2.5 min.", "r²SCAN relaxation, 4 runs (12 atoms): from 11 s (720 k-points, 4 steps) to 25 s (720 k-points, spin-polarised, 4 steps) on 16 vCPUs (AMD EPYC), summing to 68 s.", "r²SCAN single point with band energies (12 atoms, 720 k-points, bands at 172 k-points, spin-polarised): 28 s on 16 vCPUs (AMD EPYC).", "Together these used 75 vCPU-minutes."]}}